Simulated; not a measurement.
{"formula": "YCuO2", "space_group": "P6_3/mmc", "property": "core-level shift in X-ray photoemission", "of": {"line": "Y 3d", "reference": "yttrium, in space group 194"}, "method": {"name": "r²SCAN without spin–orbit coupling, with a core electron taken out of one atom in a supercell of 72 atoms, and the valence electrons relaxed (ΔSCF). Our own script subtracts the reference crystal's result", "program": "VASP 6.6.1, with our DFT code and pydefect 0.10.1 for a charged supercell's images", "known_error": "In our tests on 16 lines of oxides with a gap, 11 shifts were 0.4 to 1.5 eV above the measured ones, by 1.1 on average, and the others, which were Ti's and those of the narrow-gap Bi₂O₂Se, were up to 0.8 below them."}, "notes": ["The hole leaves the supercell charged. The screening part includes a correction of +0.42 eV for its periodic images, with the electrons' permittivity of 4.2 to 4.9 that our DFT code gives in r²SCAN.", "Counted from the valence band's top, as the known error's measurements of such crystals are too, a shift tells as much of that top as of the atom's charge. Counted from the Fermi level, as most spectra are, the line would lie higher by up to that top's real distance from the conduction band. The top is r²SCAN's, whose error differs between kinds of state, so a small shift between two crystals with unlike tops may be the functional's.", "A positive shift is a higher binding energy than the reference's. The initial-state part is from the level's depth in the ground state, and the screening part is positive where the hole is screened less well than in the reference. Satellites, vibrations and surfaces are left out.", "The level's depth is from the crystal's own cell, and the screening part from two runs of the supercell with the same settings, with the hole and without. There the hole's atom is a species of its own, and the others may have softer PAW files.", "The reference was calculated at its measured structure.", "The remaining notes are on the crystal's structure and ground state.", "r²SCAN binds monovalent Cu in oxides too weakly against divalent Cu and the metal, by about 0.1 eV for each Cu atom in our test against measurement. So it makes Cu₂O unstable against CuO and Cu, though the real one is stable.", "r²SCAN puts Cu's and Ag's filled d levels too high, so such a compound's gap is typically 0.8 to 1.5 eV too narrow, and can close."], "values": {"binding_energy_from_the_valence_band_top_eV": 156.12, "binding_energy_shift_eV": 0.32, "initial_state_part_eV": -1.89, "screening_part_eV": 2.21, "counted_from": "the valence band's top", "reference_counted_from": "the Fermi level"}, "structure": {"cell": {"a": 3.533, "c": 11.329}, "sites": [["Y", "2a", 0, 0, 0], ["Cu", "2c", "1/3", "2/3", 0.25], ["O", "4f", "1/3", "2/3", 0.0904]], "relaxed_in": "r²SCAN", "starting_structure": "a calculated one from the Materials Project"}, "ground_state": {"method": "r²SCAN", "program": "our DFT code", "energy_above_hull_meV_per_atom": 20, "magnetic_order": "none"}, "run_times": {"this_property": ["Our DFT code, r²SCAN DFPT permittivity and Born charges with their ground state (8 atoms, 98 k-points, 128-point k-mesh for the field's response in a reduced basis): 1.9 min on 4 vCPUs (Intel Xeon).", "pydefect, image-charge correction: 2 s on 4 vCPUs (AMD EPYC).", "Its runs, timed or not, include those on its reference."]}}